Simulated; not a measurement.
{"formula": "AcScO2Se", "space_group": "P4mm", "property": "band gap", "method": {"name": "HSE06, without phonons or spin–orbit coupling, but for the values that name the coupling", "program": "dft", "known_error": "In our tests on 150 semiconductors to which it gave 1 to 4 eV, HSE06 missed the measured gap by 0.3 eV on average, and was up to about 1 eV too narrow in ionic ones."}, "notes": ["The change that spin–orbit coupling makes to the gap is from HSE06 made self-consistent with it.", "In our tests on 16 gaps under 4 eV, HSE06 with the coupling was 0.2 eV narrower than measured on average, and it can be 1 eV narrower in an ionic crystal."], "structure": {"cell": {"a": 4.073, "c": 6.166}, "sites": [["Sc", "1a", 0, 0, 0], ["Ac", "1b", 0.5, 0.5, 0.3365], ["O", "2c", 0.5, 0, 0.0978], ["Se", "1a", 0, 0, 0.5756]], "relaxed_in": "r²SCAN", "starting_structure": "a calculated one from the Alexandria database"}, "values": {"band_gap_eV": 3.71, "gap_type": "indirect", "valence_top_at": "Z", "conduction_bottom_at": "M", "least_direct_gap_eV": 4.42, "least_direct_gap_at": "Γ", "band_gap_with_spin_orbit_eV": 3.47, "least_direct_gap_with_spin_orbit_eV": 4.2}, "ground_state": {"method": "r²SCAN", "program": "dft", "energy_above_hull_meV_per_atom": 75, "band_gap_eV": 2.98, "band_gap_with_spin_orbit_eV": 2.77, "magnetic_order": "none"}, "run_times": {"this_property": ["HSE06 single point with band energies (5 atoms, 108 k-points, bands at 4 k-points): 33 s on 16 vCPUs (Intel Xeon).", "HSE06 single point (5 atoms, 32 k-points): 10 s on 16 vCPUs (Intel Xeon).", "HSE06+SOC single point (5 atoms, 32 k-points): 2.1 min on 16 vCPUs (Intel Xeon).", "Together these used 45 vCPU-minutes."]}}